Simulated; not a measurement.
{"series": "Responses to fields and strains: ZrO2 with n Mg on cation sites and n anion vacancies, in a cell of 32 formula units, as a (001) film at -2% strain", "what_changes": "the number n", "about": "These values are gathered from the members' own records, and the series may have further members that aren't given here. A pair of members is compared in the methods that have both. The methods disagree on it if two put it in opposite orders, each by more than any stated margin, and it's otherwise too close to tell if one is within that margin. Signs are counted likewise. A percentage is null where the mean size is within the margin. Agreement between methods doesn't show that they're right.", "quantities": [{"quantity": "the polar phase's static permittivity normal to the film", "methods_and_checks": ["DFT, for one domain at 0 K, from structures that the learned potential PET-MAD proposed. Each functional has its own relaxations. Against measurements, the static permittivity of stress-free cells in r²SCAN+rVV10 had errors of −31 to +145% (8 values) in HfO2 and its alloys and −11 to +27% (6 values) in ZrO2 and its alloys."], "members": [{"member": "n = 0 (Zr32O64)", "r²SCAN+rVV10": 25.7, "r²SCAN": 26.4, "PBEsol": 26.4, "LDA": 24.9}, {"member": "n = 1 (Zr31MgO63)", "r²SCAN+rVV10": 27.2, "r²SCAN": 27.6, "PBEsol": 27.9, "LDA": 27.1}, {"member": "n = 2 (Zr30Mg2O62)", "note": "No value in r²SCAN+rVV10. It distorted past our own limits for counting it as that phase, or changed its variant."}], "agreement": {"margin": 0.3, "all methods": {"on_each_member's_sign": {"agree": 2, "disagree": 0}, "on_each_pair's_order": {"agree": 1, "disagree": 0}}, "r²SCAN against r²SCAN+rVV10": {"on_each_member's_sign": {"agree": 2, "disagree": 0}, "on_each_pair's_order": {"agree": 1, "disagree": 0}, "mean_difference": 0.55, "mean_absolute_difference_as_percent_of_the_mean_size": 2.1, "mean_absolute_difference_in_changes_between_members_as_percent_of_their_mean_size": 20.0}, "PBEsol against r²SCAN+rVV10": {"on_each_member's_sign": {"agree": 2, "disagree": 0}, "on_each_pair's_order": {"agree": 1, "disagree": 0}, "mean_difference": 0.7, "mean_absolute_difference_as_percent_of_the_mean_size": 2.6, "mean_absolute_difference_in_changes_between_members_as_percent_of_their_mean_size": 0.0}, "LDA against r²SCAN+rVV10": {"on_each_member's_sign": {"agree": 2, "disagree": 0}, "on_each_pair's_order": {"agree": 1, "disagree": 0}, "mean_difference": -0.45, "mean_absolute_difference_as_percent_of_the_mean_size": 1.7, "mean_absolute_difference_in_changes_between_members_as_percent_of_their_mean_size": 46.7}}}, {"quantity": "the polar phase's e33, in C/m²", "methods_and_checks": ["DFT, for one domain at 0 K, from structures that the learned potential PET-MAD proposed. Each functional has its own relaxations. Signs are for an axis along the polarisation, as counted from the fluorite structure. This quantity wasn't checked against measurements in HfO2 or ZrO2."], "members": [{"member": "n = 0 (Zr32O64)", "r²SCAN+rVV10": -0.98, "r²SCAN": -0.76, "PBEsol": -0.9, "LDA": -1.19}, {"member": "n = 1 (Zr31MgO63)", "r²SCAN+rVV10": -0.74, "r²SCAN": -0.53, "PBEsol": -0.67, "LDA": -0.95}, {"member": "n = 2 (Zr30Mg2O62)", "note": "No value in r²SCAN+rVV10. It distorted past our own limits for counting it as that phase, or changed its variant."}], "agreement": {"margin": 0.015, "all methods": {"on_each_member's_sign": {"agree": 2, "disagree": 0}, "on_each_pair's_order": {"agree": 1, "disagree": 0}}, "r²SCAN against r²SCAN+rVV10": {"on_each_member's_sign": {"agree": 2, "disagree": 0}, "on_each_pair's_order": {"agree": 1, "disagree": 0}, "mean_difference": 0.215, "mean_absolute_difference_as_percent_of_the_mean_size": 25.0, "mean_absolute_difference_in_changes_between_members_as_percent_of_their_mean_size": 4.2}, "PBEsol against r²SCAN+rVV10": {"on_each_member's_sign": {"agree": 2, "disagree": 0}, "on_each_pair's_order": {"agree": 1, "disagree": 0}, "mean_difference": 0.075, "mean_absolute_difference_as_percent_of_the_mean_size": 8.7, "mean_absolute_difference_in_changes_between_members_as_percent_of_their_mean_size": 4.2}, "LDA against r²SCAN+rVV10": {"on_each_member's_sign": {"agree": 2, "disagree": 0}, "on_each_pair's_order": {"agree": 1, "disagree": 0}, "mean_difference": -0.21, "mean_absolute_difference_as_percent_of_the_mean_size": 24.4, "mean_absolute_difference_in_changes_between_members_as_percent_of_their_mean_size": 0.0}}}, {"quantity": "the polar phase's d33 with its plane clamped, in pm/V", "methods_and_checks": ["DFT, for one domain at 0 K, from structures that the learned potential PET-MAD proposed. Each functional has its own relaxations. Signs are for an axis along the polarisation, as counted from the fluorite structure. This quantity wasn't checked against measurements in HfO2 or ZrO2."], "members": [{"member": "n = 0 (Zr32O64)", "r²SCAN+rVV10": -2.43, "r²SCAN": -1.87, "PBEsol": -2.28, "LDA": -2.91}, {"member": "n = 1 (Zr31MgO63)", "r²SCAN+rVV10": -1.82, "r²SCAN": -1.3, "PBEsol": -1.71, "LDA": -2.3}, {"member": "n = 2 (Zr30Mg2O62)", "note": "No value in r²SCAN+rVV10. It distorted past our own limits for counting it as that phase, or changed its variant."}], "agreement": {"margin": 0.05, "all methods": {"on_each_member's_sign": {"agree": 2, "disagree": 0}, "on_each_pair's_order": {"agree": 1, "disagree": 0}}, "r²SCAN against r²SCAN+rVV10": {"on_each_member's_sign": {"agree": 2, "disagree": 0}, "on_each_pair's_order": {"agree": 1, "disagree": 0}, "mean_difference": 0.54, "mean_absolute_difference_as_percent_of_the_mean_size": 25.4, "mean_absolute_difference_in_changes_between_members_as_percent_of_their_mean_size": 6.6}, "PBEsol against r²SCAN+rVV10": {"on_each_member's_sign": {"agree": 2, "disagree": 0}, "on_each_pair's_order": {"agree": 1, "disagree": 0}, "mean_difference": 0.13, "mean_absolute_difference_as_percent_of_the_mean_size": 6.1, "mean_absolute_difference_in_changes_between_members_as_percent_of_their_mean_size": 6.6}, "LDA against r²SCAN+rVV10": {"on_each_member's_sign": {"agree": 2, "disagree": 0}, "on_each_pair's_order": {"agree": 1, "disagree": 0}, "mean_difference": -0.48, "mean_absolute_difference_as_percent_of_the_mean_size": 22.6, "mean_absolute_difference_in_changes_between_members_as_percent_of_their_mean_size": 0.0}}}, {"quantity": "the tetragonal phase's static permittivity normal to the film, with its fourfold axis in the film's plane", "methods_and_checks": ["DFT, for one domain at 0 K, from structures that the learned potential PET-MAD proposed. Each functional has its own relaxations. Against measurements, the static permittivity of stress-free cells in r²SCAN+rVV10 had errors of −31 to +145% (8 values) in HfO2 and its alloys and −11 to +27% (6 values) in ZrO2 and its alloys."], "members": [{"member": "n = 0 (Zr32O64)", "r²SCAN+rVV10": 52.7, "r²SCAN": 59.8, "PBEsol": 56.1, "LDA": 45.2}, {"member": "n = 1 (Zr31MgO63)", "r²SCAN+rVV10": 50.0, "r²SCAN": 57.5, "PBEsol": 53.7, "LDA": 43.1}], "agreement": {"margin": 0.5, "all methods": {"on_each_member's_sign": {"agree": 2, "disagree": 0}, "on_each_pair's_order": {"agree": 1, "disagree": 0}}, "r²SCAN against r²SCAN+rVV10": {"on_each_member's_sign": {"agree": 2, "disagree": 0}, "on_each_pair's_order": {"agree": 1, "disagree": 0}, "mean_difference": 7.3, "mean_absolute_difference_as_percent_of_the_mean_size": 14.2, "mean_absolute_difference_in_changes_between_members_as_percent_of_their_mean_size": 14.8}, "PBEsol against r²SCAN+rVV10": {"on_each_member's_sign": {"agree": 2, "disagree": 0}, "on_each_pair's_order": {"agree": 1, "disagree": 0}, "mean_difference": 3.55, "mean_absolute_difference_as_percent_of_the_mean_size": 6.9, "mean_absolute_difference_in_changes_between_members_as_percent_of_their_mean_size": 11.1}, "LDA against r²SCAN+rVV10": {"on_each_member's_sign": {"agree": 2, "disagree": 0}, "on_each_pair's_order": {"agree": 1, "disagree": 0}, "mean_difference": -7.2, "mean_absolute_difference_as_percent_of_the_mean_size": 14.0, "mean_absolute_difference_in_changes_between_members_as_percent_of_their_mean_size": 22.2}}}, {"quantity": "the monoclinic phase's static permittivity normal to the film, with its long axis (when stress-free) along the film's normal and its twofold axis in the film's plane", "methods_and_checks": ["DFT, for one domain at 0 K, from structures that the learned potential PET-MAD proposed. Each functional has its own relaxations. Against measurements, the static permittivity of stress-free cells in r²SCAN+rVV10 had errors of −31 to +145% (8 values) in HfO2 and its alloys and −11 to +27% (6 values) in ZrO2 and its alloys."], "members": [{"member": "n = 0 (Zr32O64)", "r²SCAN+rVV10": 16.0, "r²SCAN": 16.2, "PBEsol": 16.4, "LDA": 15.6}, {"member": "n = 1 (Zr31MgO63)", "r²SCAN+rVV10": 15.8, "r²SCAN": 16.1, "PBEsol": 16.4, "LDA": 15.6}, {"member": "n = 2 (Zr30Mg2O62)", "r²SCAN+rVV10": 16.1, "r²SCAN": 16.2, "PBEsol": 16.5}], "agreement": {"margin": 0.2, "all methods": {"on_each_member's_sign": {"agree": 3, "disagree": 0}, "on_each_pair's_order": {"agree": 0, "disagree": 0, "too_close_to_tell": 3}}, "r²SCAN against r²SCAN+rVV10": {"on_each_member's_sign": {"agree": 3, "disagree": 0}, "on_each_pair's_order": {"agree": 0, "disagree": 0, "too_close_to_tell": 3}, "mean_difference": 0.2, "mean_absolute_difference_as_percent_of_the_mean_size": 1.3, "mean_absolute_difference_in_changes_between_members_as_percent_of_their_mean_size": 66.7}, "PBEsol against r²SCAN+rVV10": {"on_each_member's_sign": {"agree": 3, "disagree": 0}, "on_each_pair's_order": {"agree": 0, "disagree": 0, "too_close_to_tell": 3}, "mean_difference": 0.467, "mean_absolute_difference_as_percent_of_the_mean_size": 2.9, "mean_absolute_difference_in_changes_between_members_as_percent_of_their_mean_size": 66.7}, "LDA against r²SCAN+rVV10": {"on_each_member's_sign": {"agree": 2, "disagree": 0}, "on_each_pair's_order": {"agree": 0, "disagree": 0, "too_close_to_tell": 1}, "mean_difference": -0.3, "mean_absolute_difference_as_percent_of_the_mean_size": 1.9, "mean_absolute_difference_in_changes_between_members_as_percent_of_their_mean_size": null}}}]}